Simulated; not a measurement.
{"reaction": "[Cr(H₂O)₆]³⁺ + H₃SiO₄⁻ ⇌ [Cr(H₃SiO₄)(H₂O)₅]²⁺ + H₂O", "what": "Binding of H₃SiO₄⁻, to give Cr(III) with 1 × silicate, at a net charge of +2", "ligand": {"name": "silicate", "as_a_neutral_molecule": "H₄SiO₄", "SMILES_without_its_movable_protons,_and_with_its_donors_numbered": "[O-:1][Si]([O-:2])([O-:3])[O-:4]"}, "about": "An equilibrium in water at 25 °C and infinite dilution, of the sort that decides what wet etches, cleans and polishes dissolve and keep in solution. A complex here has one central atom, and is given in its lowest form found, with whatever number of bound waters that has. Ions and ligands are crossed to fill series, so many of these species would really precipitate, polymerise or react further, or form too slowly to be seen, and none of that is considered.", "series": ["Binding of H₃SiO₄⁻, to give M(III) with 1 × silicate, at a net charge of +2", "Binding of L, with a charge of −1, to give Cr(III) with 1 × L, at a net charge of +2", "Binding of H₃SiO₄⁻, to give Cr(III) with n × silicate, at a net charge of +3 − n"], "method": {"solvent": "There are two models of the water, both inside a continuum. The fuller one gives each solute 12 explicit outer waters, beyond any that are bound to its centre. The other has no outer waters. The continuum has no hydrogen bonds, and hydrates small or highly charged ions too weakly, so without outer waters a reaction that neutralises charge is often too favourable by many powers of ten.", "structures": "The learned potential OrbMol-v2, with a cheap continuum and corrections from DFT, searched the number of bound waters, the donors, the protons' places, the shape and the conformation. The lowest forms were then relaxed in B3LYP-D4 by PySCF, in C-PCM water with SMD's radii, with def2-SVP on H to F, def2-TZVP on heavier atoms (less the main groups' f functions), and diffuse functions on N, chalcogens and halogens. They were ranked by their free energy in ωB97M-V, the main method, less 8 kJ/mol for each bound water, which is our estimate of its gain from outer waters. The lowest was given outer waters, as were any close second and any likely form with one or two more bound waters, which may last only among outer ones. The lowest of those was then taken, by that method and the potential's vibrations, or by DFT's own where those were in doubt. It's used in every method. The model with no outer waters uses the form from which that cluster was begun, which needn't be its own lowest. Except under its clusters, a species is described below as it is with no outer waters.", "outer_waters": "The learned potential searched about 250 arrangements of the outer waters on that form, and B3LYP-D4 relaxed the whole of the likeliest cluster in which the solute keeps its protons and ligands. Its vibrations are from one-sided differences of DFT's forces, less the potential's estimate of their anharmonic error. A solute X has the chemical potential of X(H₂O)₁₂, less that of (H₂O)₁₂ at a twelfth of the liquid's concentration. One minimum so stands for the liquid's many arrangements. Bound waters may come off as it relaxes, which leaves more than 12 outer ones, and those further ones are subtracted at water's own chemical potential. The solute's conformation isn't searched again among the waters, so it may keep an inner hydrogen bond that they would really open. A free ligand, or an ion with only water's ligands, usually has the mean of two or three independent searches. Any CCSD(T) value with outer waters is ωB97M-V's, plus what CCSD(T) changes in the reaction without them, in which each proton is for this counted as H₃O⁺ less H₂O. There is none if a species has another form among the waters.", "free_energies": "All methods share the terms for nuclear motion: a rigid rotor with B3LYP-D4's unscaled harmonic vibrations, from differences of its forces, with Grimme's free-rotor entropy for modes under about 100 cm⁻¹. Small imaginary wavenumbers, which waters' nearly free turns often give, count as real. The terms include the spin's multiplicity and the symmetry number, which for a complex and its clusters is that of its donors on the nearest ideal polyhedron, halved if it's chiral and its ligand isn't. A linear complex has the whole molecule's, if that is larger. Other forms, conformers and orbital degeneracy aren't counted. Solutes are at 1 mol/L, and water is the pure liquid.", "energies": "Final energies are single points by PySCF, in the def2-TZVPD basis with density fitting, in SMD's continuum of water at 25 °C, with SMD18's radii for Br and I and at least 2 Å for each metal. Elements past Kr have def2's scalar-relativistic core potentials, and there is no other relativity, no spin–orbit coupling and no counterpoise correction. The second continuum is C-PCM, with 1.2 times the van der Waals radii (1.32 Å for H, and at least 2.4 Å for metals) and no surface tensions. The values in a vacuum are on the same structures. There most ions with two or more negative charges don't bind their last electrons, which only the basis holds in. Open shells are unrestricted. Several fillings of the centre's open shell were tried where its levels lie close.", "water": "With outer waters, a water molecule's chemical potential is the step from (H₂O)₁₂ to (H₂O)₁₃, by the means of about 16 searches of each. Without them, it's that of one molecule in the continuum, at 55.34 mol/L.", "properties": "Charges, spins and Wiberg's bond orders are of ωB97M-V's orbitals in SMD, in intrinsic atomic orbitals that are built on the free atoms' Hartree–Fock orbitals. The frontier levels are that calculation's too, where the lowest empty one is often a diffuse state, and the dipole is about the centre of mass.", "tests": "Of 464 species that were searched again with twice the starts, 13 came out over 14 kJ/mol lower with outer waters, which is 2.5 powers of ten in a constant, and 13 as much higher. The largest fall was 25 kJ/mol. Of 925 searches of outer waters on ions that had several, 1 ended over 25 kJ/mol above their middle one, or the lower of two. Such a stray is left out, but wouldn't be noticed in a complex with a ligand, which nearly always has only one. In 189 reactions with no outer waters, ωB97M-V/def2-QZVPPD was 2.9 kJ/mol from the main method on average (4.2% of their free energies' mean size). In 189 reactions with no outer waters, ωB97M-V by Psi4 was 0.9 kJ/mol from the main method on average (1.3% of their free energies' mean size).", "runs": "The runs below include those on rival forms, whose warnings needn't apply to the forms that are used."}, "results": [{"model": "with 12 outer waters", "equation": "[Cr(H₂O)₆]³⁺ + H₃SiO₄⁻ ⇌ [Cr(H₃SiO₄)(H₂O)₅]²⁺ + H₂O", "known_error": "Against 553 binding constants that were measured, or follow from measured constants, ωB97M-V's values with 12 outer waters were 2.5 powers of ten off on average (50% of their mean size), with a mean error of +1.8. The other methods' average misses were: PBE0-D3(BJ) 3.3, r²SCAN-D4 2.9, CCSD(T) 2.5 (on 131). Between like-charged cases that differ only in the ion or the ligand, the 2741 changes were off by 67% of their measured mean size, and 92% of the 1754 of a power of ten or more had the right sign. Within one oxidation state, the 2708 changes were off by 67% of their measured mean size, and 92% of the 1736 of a power of ten or more had the right sign. The check of ωB97M-V, whose marks were 2 powers of ten, 50% and 85%, was missed. For the 270 with a ligand that we class, like this one, as binding by one donor, the mean error was +0.3, with a standard deviation of 1.9. For the 51 with this case's charges, the mean error was +0.3, with a standard deviation of 2.1. For the 16 with this ion, the mean error was +0.8, with a standard deviation of 3.0. For the 5 with this ligand, the mean error was −0.6, with a standard deviation of 1.7.", "scatter": "Independent searches of one solute's outer waters scatter by about 6 kJ/mol, which here is a standard deviation of about 1.3 in the value.", "log₁₀ K of binding": {"ωB97M-V": 6.4, "PBE0-D3(BJ)": 5.2, "r²SCAN-D4": 4.4}, "agreement": "The 3 methods agree in sign, and span 2.0, or 31% of ωB97M-V's value. They share the structures and the model of the water, whose errors aren't in that spread."}, {"model": "with no outer waters", "equation": "[Cr(H₂O)₆]³⁺ + H₃SiO₄⁻ ⇌ [Cr(H₃SiO₄)(H₂O)₅]²⁺ + H₂O", "known_error": "Against 553 binding constants that were measured, or follow from measured constants, ωB97M-V's values with no outer waters were 9.3 powers of ten off on average (185% of their mean size), with a mean error of +9.3. The other methods' average misses were: PBE0-D3(BJ) 10.0, r²SCAN-D4 10.1, LC-ωPBE-D3(BJ) 10.4, CCSD(T) 9.1 (on 188). Between like-charged cases that differ only in the ion or the ligand, the 2741 changes were off by 121% of their measured mean size, and 93% of the 1754 of a power of ten or more had the right sign. Within one oxidation state, the 2708 changes were off by 120% of their measured mean size, and 93% of the 1736 of a power of ten or more had the right sign. The check of ωB97M-V, whose marks were 2 powers of ten, 50% and 85%, was missed. For the 270 with a ligand that we class, like this one, as binding by one donor, the mean error was +6.9, with a standard deviation of 5.1. For the 51 with this case's charges, the mean error was +10.5, with a standard deviation of 5.4. For the 16 with this ion, the mean error was +14.1, with a standard deviation of 9.2. For the 5 with this ligand, the mean error was +8.7, with a standard deviation of 4.0.", "log₁₀ K of binding": {"ωB97M-V": 20.2, "PBE0-D3(BJ)": 21.3, "r²SCAN-D4": 21.5, "LC-ωPBE-D3(BJ)": 20.8}, "agreement": "The 4 methods agree in sign, and span 1.3, or 6% of ωB97M-V's value. They share the structures and the model of the water, whose errors aren't in that spread.", "in_another_continuum": {"ωB97M-V in C-PCM": 31.7}}], "free_energy's_parts_kJ_per_mol": {"ωB97M-V energy in a vacuum": -1488.0, "ωB97M-V SMD solvation": 1351.5, "B3LYP-D4 nuclear motion, with spin and symmetry": 21.3, "total with no outer waters": -115.3, "ωB97M-V change to the model with outer waters": 78.7, "total with 12 outer waters": -36.6}, "species": [{"species": "[Cr(H₂O)₆]³⁺", "spin": "quartet", "spins_tried": ["quartet"], "ωB97M-V_⟨S²⟩": 3.763, "coordination_number": 6, "shape": "octahedral", "bonds_to_the_centre": [{"donor": "H₂O", "B3LYP-D4_lengths_Å": [1.988, 1.991, 1.991, 1.993, 1.995, 1.996], "ωB97M-V_bond_orders": [0.37, 0.37, 0.37, 0.37, 0.36, 0.36]}], "ωB97M-V_charges_e": {"Cr": 1.64, "H₂O, on average": 0.23}, "ωB97M-V_spin_on_the_centre": 2.94, "most_positive_proton": {"on": "O", "ωB97M-V_charge_e": 0.457, "B3LYP-D4_bond_length_Å": 0.974}, "ωB97M-V_levels_eV": {"highest filled": -12.449, "lowest empty": -0.584}, "ωB97M-V_dipole_D": 4.31, "ωB97M-V_SMD_solvation_energy_kJ_per_mol": -1988.0, "B3LYP-D4_zero_point_energy_kJ_per_mol": 400.4, "symmetry_number": 24, "searched": {"relaxations by the learned potential": 264, "constitutions ranked by DFT": 5, "forms that DFT began to relax": 3}, "its_clusters_with_outer_waters": [{"hydrogen_bonds_given_to_the_outer_waters": 12, "hydrogen_bonds_taken_from_them": 3, "ωB97M-V_charge_on_them_e": 1.01, "B3LYP-D4_bonds_to_the_centre_Å": {"H₂O": [1.98, 1.987, 1.99, 2.017, 2.017, 2.024]}, "ωB97M-V_chemical_potential_less_that_with_no_outer_waters_kJ_per_mol": -96.3}, {"hydrogen_bonds_given_to_the_outer_waters": 12, "hydrogen_bonds_taken_from_them": 2, "ωB97M-V_charge_on_them_e": 1.02, "B3LYP-D4_bonds_to_the_centre_Å": {"H₂O": [1.986, 1.995, 1.997, 2.0, 2.007, 2.009]}, "ωB97M-V_chemical_potential_less_that_with_no_outer_waters_kJ_per_mol": -104.4}, {"hydrogen_bonds_given_to_the_outer_waters": 12, "hydrogen_bonds_taken_from_them": 2, "ωB97M-V_charge_on_them_e": 1.03, "B3LYP-D4_bonds_to_the_centre_Å": {"H₂O": [1.986, 1.988, 1.999, 2.001, 2.006, 2.012]}, "ωB97M-V_chemical_potential_less_that_with_no_outer_waters_kJ_per_mol": -103.5}]}, {"species": "H₃SiO₄⁻", "spin": "singlet", "the_ligands'_movable_protons_are_on": {"O": 3}, "most_positive_proton": {"on": "O", "ωB97M-V_charge_e": 0.409, "B3LYP-D4_bond_length_Å": 0.968}, "ωB97M-V_most_negative_donor's_charge_e": -1.24, "ωB97M-V_levels_eV": {"highest filled": -9.673, "lowest empty": 0.75}, "ωB97M-V_dipole_D": 2.56, "ωB97M-V_SMD_solvation_energy_kJ_per_mol": -328.1, "B3LYP-D4_zero_point_energy_kJ_per_mol": 118.1, "symmetry_number": 3, "searched": {"relaxations by the learned potential": 176, "constitutions ranked by DFT": 1, "forms that DFT began to relax": 5}, "its_clusters_with_outer_waters": [{"hydrogen_bonds_given_to_the_outer_waters": 3, "hydrogen_bonds_taken_from_them": 6, "ωB97M-V_charge_on_them_e": -0.26, "ωB97M-V_chemical_potential_less_that_with_no_outer_waters_kJ_per_mol": -28.3}, {"hydrogen_bonds_given_to_the_outer_waters": 3, "hydrogen_bonds_taken_from_them": 6, "ωB97M-V_charge_on_them_e": -0.26, "ωB97M-V_chemical_potential_less_that_with_no_outer_waters_kJ_per_mol": -24.0}, {"hydrogen_bonds_given_to_the_outer_waters": 3, "hydrogen_bonds_taken_from_them": 6, "ωB97M-V_charge_on_them_e": -0.25, "ωB97M-V_chemical_potential_less_that_with_no_outer_waters_kJ_per_mol": -29.5}]}, {"species": "[Cr(H₃SiO₄)(H₂O)₅]²⁺", "spin": "quartet", "spins_tried": ["quartet"], "ωB97M-V_⟨S²⟩": 3.764, "coordination_number": 6, "shape": "octahedral", "opposite_each_other": ["H₂O and H₂O", "H₂O and H₂O", "H₂O and O of H₃SiO₄"], "bonds_to_the_centre": [{"donor": "O of H₃SiO₄", "B3LYP-D4_lengths_Å": [1.878], "ωB97M-V_bond_orders": [0.6]}, {"donor": "H₂O", "B3LYP-D4_lengths_Å": [2.011, 2.015, 2.021, 2.03, 2.045], "ωB97M-V_bond_orders": [0.35, 0.35, 0.33, 0.33, 0.29]}], "ωB97M-V_charges_e": {"Cr": 1.58, "H₃SiO₄": -0.48, "H₂O, on average": 0.18}, "ωB97M-V_spin_on_the_centre": 2.9, "the_ligands'_movable_protons_are_on": {"O": 3}, "most_positive_proton": {"on": "O", "ωB97M-V_charge_e": 0.449, "B3LYP-D4_bond_length_Å": 0.973}, "ωB97M-V_levels_eV": {"highest filled": -10.977, "lowest empty": -0.032}, "ωB97M-V_dipole_D": 16.01, "ωB97M-V_SMD_solvation_energy_kJ_per_mol": -933.8, "B3LYP-D4_zero_point_energy_kJ_per_mol": 461.3, "symmetry_number": 4, "searched": {"relaxations by the learned potential": 660, "constitutions ranked by DFT": 21, "forms that DFT began to relax": 5}, "B3LYP-D4_harmonic_wavenumbers_cm⁻¹": "43 89 94 118 133 142 157 158 178 182 186 196 211 220 233 242 261 272 289 330 334 345 374 378 382 395 404 421 446 460 469 494 501 545 650 675 705 729 744 766 792 804 860 864 902 908 956 1011 1575 1585 1598 1600 1618 3313 3324 3716 3717 3723 3755 3763 3792 3792 3794 3799 3802 3806", "B3LYP-D4_atoms_Å": "Cr 0.000 0.000 0.000; O 0.153 1.848 0.293; Si 0.376 2.673 1.649; O -0.903 2.261 2.615; O 0.522 4.287 1.482; O 1.798 2.120 2.279; O 1.571 -0.353 1.212; O -0.103 -2.013 -0.344; O -1.563 0.256 -1.269; O 1.211 0.136 -1.613; O -1.323 -0.160 1.505; H -0.966 2.566 3.534; H -0.254 4.820 1.250; H 2.119 2.404 3.149; H 1.476 -1.089 1.842; H 1.859 0.441 1.734; H -0.979 -2.388 -0.540; H 0.317 -2.614 0.296; H -2.442 0.029 -0.919; H -1.496 -0.161 -2.146; H 1.792 0.917 -1.641; H 1.768 -0.637 -1.809; H -1.342 0.634 2.103; H -1.256 -0.951 2.068", "its_clusters_with_outer_waters": [{"hydrogen_bonds_given_to_the_outer_waters": 10, "hydrogen_bonds_taken_from_them": 3, "ωB97M-V_charge_on_them_e": 0.76, "B3LYP-D4_bonds_to_the_centre_Å": {"O of H₃SiO₄": [1.923], "H₂O": [2.005, 2.01, 2.014, 2.029, 2.031]}, "ωB97M-V_chemical_potential_less_that_with_no_outer_waters_kJ_per_mol": -59.0}], "the_first_cluster's_B3LYP-D4_atoms_Å": "Cr 0.000 0.000 0.000; O 0.060 1.921 0.077; Si 0.553 2.838 1.304; O -0.391 2.440 2.593; O 0.505 4.444 0.984; O 2.133 2.469 1.594; O 1.575 -0.186 1.241; O -0.165 -2.022 -0.005; O -1.481 0.030 -1.351; O 1.314 0.014 -1.520; O -1.308 0.075 1.552; H -0.121 2.715 3.504; H -0.352 4.857 0.799; H 2.570 2.808 2.430; H 1.549 -0.833 2.001; H 1.997 0.653 1.535; H -0.622 -2.373 -0.826; H 0.647 -2.572 0.162; H -2.371 0.404 -1.075; H -1.624 -0.840 -1.806; H 2.016 0.711 -1.366; H 1.812 -0.842 -1.645; H -1.114 0.839 2.146; H -1.349 -0.749 2.103; O 2.631 -2.298 -1.821; H 2.589 -2.735 -0.939; H 3.571 -2.227 -2.046; O 3.165 1.875 -0.976; H 4.066 1.519 -0.990; H 2.995 2.114 -0.040; O -3.434 -4.309 -2.566; H -3.344 -5.084 -1.989; H -4.301 -3.937 -2.339; O 0.795 -2.996 -3.783; H 1.498 -2.838 -3.111; H 0.912 -3.917 -4.063; O -1.195 -2.382 2.620; H -1.083 -2.681 1.696; H -1.924 -2.900 2.994; O 2.047 -3.411 0.640; H 2.047 -3.080 1.567; H 1.942 -4.373 0.699; O -2.004 3.348 -1.044; H -1.835 3.586 -1.968; H -1.226 2.804 -0.767; O 3.082 3.398 3.888; H 2.262 3.340 4.430; H 3.722 2.818 4.327; O -3.722 1.270 -0.737; H -3.959 1.204 0.201; H -3.238 2.131 -0.826; O -1.400 -2.495 -2.261; H -0.679 -2.727 -2.900; H -2.126 -3.155 -2.368; O 0.543 3.207 5.033; H 0.420 2.557 5.744; H 0.177 4.036 5.384; O 1.498 -2.128 3.028; H 0.534 -2.306 3.132; H 1.876 -2.072 3.918"}], "run_times": ["a search by a learned potential (OrbMol-v2, with a cheap continuum), with single points by B3LYP-D4 in C-PCM water in PySCF, 3 runs (3 to 19 atoms): 18 to 192 s each on 8 vCPUs (AMD EPYC).", "relaxation of the likeliest forms by B3LYP-D4 in C-PCM water, in PySCF (19 atoms): 407 s on 8 vCPUs (AMD EPYC).", "a search by a learned potential (OrbMol-v2, with a cheap continuum), with single points and forces by B3LYP-D4 in C-PCM water in PySCF (19 atoms): 285 s on 8 vCPUs (AMD EPYC).", "relaxation of the likeliest forms by B3LYP-D4 in C-PCM water, in PySCF, 2 runs (3 to 8 atoms): 17 to 177 s each on 4 vCPUs (AMD EPYC).", "vibrations by B3LYP-D4 in C-PCM water, in PySCF, 2 runs (3 to 8 atoms): 5 to 91 s each on 4 vCPUs (AMD EPYC).", "def2-TZVPD single points in PySCF, in four functionals in SMD water, and in ωB97M-V also in C-PCM and a vacuum, 11 runs (3 to 24 atoms): 11 to 1,715 s each on 4 vCPUs (AMD EPYC, Intel Xeon).", "vibrations by B3LYP-D4 in C-PCM water, in PySCF, 2 runs (19 to 24 atoms): 349 to 1,088 s each on 16 vCPUs (AMD EPYC).", "a search of outer waters by a learned potential (OrbMol-v2, with a cheap continuum), 7 runs (44 to 60 atoms): 605 to 1,502 s each on 32 vCPUs (AMD EPYC, Intel Xeon).", "relaxation with outer waters by B3LYP-D4 in C-PCM water, in PySCF, 6 runs (44 to 55 atoms): 348 to 1,339 s each on 16 vCPUs (AMD EPYC, Intel Xeon).", "vibrations with outer waters by B3LYP-D4 in C-PCM water, in PySCF, 17 runs (44 to 60 atoms): 1,371 to 2,544 s each on 32 vCPUs (AMD EPYC, Intel Xeon).", "def2-TZVPD single points in PySCF, in three functionals in SMD water, 6 runs (44 to 55 atoms): 546 to 2,023 s each on 16 vCPUs (AMD EPYC, Intel Xeon).", "a search by a learned potential (OrbMol-v2, with a cheap continuum), with single points by B3LYP-D4 in C-PCM water in PySCF (24 atoms): 203 s on 16 vCPUs (Intel Xeon).", "relaxation of the likeliest forms by B3LYP-D4 in C-PCM water, in PySCF (24 atoms): 626 s on 16 vCPUs (AMD EPYC).", "a search by a learned potential (OrbMol-v2, with a cheap continuum), with single points and forces by B3LYP-D4 in C-PCM water in PySCF, 2 runs (24 to 27 atoms): 351 to 364 s each on 16 vCPUs (AMD EPYC).", "relaxation with outer waters by B3LYP-D4 in C-PCM water, in PySCF (60 atoms): 1,171 s on 32 vCPUs (AMD EPYC).", "def2-TZVPD single points in PySCF, in three functionals in SMD water (60 atoms): 1,425 s on 32 vCPUs (AMD EPYC)."]}